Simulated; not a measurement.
{"formula": "CsFe3(SeO3)2F6", "space_group": "P-3m1", "property": "orbital make-up of the electronic states", "method": {"name": "r²SCAN+U (U = 2.5 eV on Fe), with Löwdin's projections of the states", "program": "our DFT code", "known_error": "In our tests on eleven compounds of Cr to Ni, VASP's U, which acts on other orbitals than our DFT code's, gave the d states 1 to 9 points more of the valence edge, in one made the lowest empty state another band's, and moved the d states' centre up by up to 0.4 eV and the anion's p down by up to 0.6 in the five where those were compared, while another choice of orbitals often changes a share by 10 to 60% of itself."}, "notes": ["Our DFT code projects the states on free atoms' orbitals, made orthogonal by Löwdin's method, and our own script averages over energy, so counts and shares are approximate.", "A shell's centre is the mean energy of the middle 80% of its filled states, over all its element's atoms, and its marks are the means around their 10% and 90% points. Its count includes its share of the bonds, so a formally empty shell has one too.", "What a shell has below the lowest energy that is counted, as in the 2s bands of N, O and F, is left out, so its count can be short.", "Energies are from the valence-band top, and states are counted down to −12 eV, or −17 for Cs 5p. A shell may have gaps between its marks, so its centre is a mean and needn't be a level. Weight in a distant band can pull a mark far out, and the centre too.", "The U lowers the filled states of the shell that it acts on and raises the empty ones, so these figures depend on its size.", "The shares of the highest filled and the lowest empty state are means over any states that are degenerate with them. Those within 0.3 eV can differ, since a flatter band nearby can outweigh that state.", "The rest of the states lies in shells that aren't named, such as most elements' outer s, or in no orbital, as between the atoms. Most metals' empty p shells aren't projected on, so their neighbours' counts and shares take in part of that weight.", "The empty d shell of Cs isn't projected on, so the other atoms' shares take in part of that weight.", "These states are calculated without spin–orbit coupling, which would split Cs 5p and Se 4p.", "The remaining notes are on the crystal's structure and ground state.", "In our tests on oxides, the gap in r²SCAN with a U missed measured ones by 0.5 eV on average, and was about as often too wide as too narrow.", "r²SCAN+U can choose the wrong magnetic order, or give one to a crystal that really has none."], "caution": "The crystal's structure or ground state is in some doubt; see the notes after the results.", "structure": {"cell": {"a": 5.48, "c": 10.598}, "sites": [["Cs", "1a", 0, 0, 0], ["Fe", "1b", 0, 0, 0.5], ["Fe", "2d", "1/3", "2/3", 0.2775], ["Se", "2d", "1/3", "2/3", 0.7436], ["O", "6i", 0.4917, 0.5083, 0.8202], ["F", "6i", 0.1667, 0.8333, 0.3947]], "relaxed_in": "r²SCAN+U (U = 2.5 eV on Fe)", "starting_structure": "a calculated one from the Open Quantum Materials Database"}, "values": {"filled_shells": {"Cs 5p": {"electrons_per_atom": 6.0, "centre_eV": -5.34, "lower_mark_eV": -5.6, "upper_mark_eV": -4.6}, "Fe 3d": {"electrons_per_atom": 5.6, "centre_eV": -5.83, "lower_mark_eV": -7.4, "upper_mark_eV": -2.1}, "Se 4p": {"electrons_per_atom": 2.1, "centre_eV": -4.39, "lower_mark_eV": -6.4, "upper_mark_eV": -0.6}, "O 2p": {"electrons_per_atom": 4.9, "centre_eV": -2.33, "lower_mark_eV": -6.1, "upper_mark_eV": -0.3}, "F 2p": {"electrons_per_atom": 5.7, "centre_eV": -3.49, "lower_mark_eV": -6.1, "upper_mark_eV": -2.1}}, "shares_within_0.3_eV_of_the_valence_band_top_percent": {"O 2p": 75, "Se 4p": 9, "Fe 3d": 5, "F 2p": 2, "the rest": 9}, "shares_within_0.3_eV_of_the_conduction_band_bottom_percent": {"Fe 3d": 91, "F 2p": 5, "O 2p": 2, "Se 4p": 1, "the rest": 1}, "shares_of_the_highest_filled_state_percent": {"O 2p": 98, "F 2p": 1, "the rest": 1}, "shares_of_the_lowest_empty_state_percent": {"Fe 3d": 92, "F 2p": 7, "the rest": 1}, "other_spins_edge_below_the_valence_band_top_eV": 0.18, "other_spins_edge_above_the_conduction_band_bottom_eV": 0.17, "top_and_bottom_have_opposite_spins": true}, "ground_state": {"method": "r²SCAN+U", "program": "our DFT code", "energy_above_hull_meV_per_atom": 0, "magnetic_order": "ferrimagnetic", "kind_of_order_is_decided_in_this_method": false}, "notes_on_the_results": {"notes": ["The highest energy at which Cs 5p holds most of the states is −5.32 eV, with no empty range between that and the next filled states.", "The remaining notes are on the crystal's structure and ground state.", "The magnetic order is undecided, since the lowest states are too close to rank with confidence."]}, "run_times": {"this_property": ["Our DFT code, r²SCAN+U single point with density of states (18 atoms, 108 k-points, 864-point k-mesh for the density of states, spin-polarised): 36 s on 16 vCPUs (AMD EPYC)."]}}